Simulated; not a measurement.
{"formula": "ScSnH", "space_group": "P-6m2", "property": "relaxed structure and formation energy", "method": {"name": "r²SCAN", "program": "dft", "known_error": "On compounds other than oxides and halides in our tests, it missed measured formation enthalpies by 0.06 eV per atom and volumes by 1.6% on average. Its competing phases and elements may have used any of our builds. Put on one zero, their energies agreed within 0.13 meV per atom in nine of ten, but about one magnetic run in fifty ended in another state."}, "notes": ["A learned potential took the relaxation's first steps, and DFT finished it. No distortion of lower symmetry was looked for, except any that an order of spins or orbitals brings, so the crystal may be unstable against one.", "The values with spin–orbit coupling rest on a further run, with no atom moved. All the others leave it out.", "The hull is built from a list of measured and predicted phases of these elements, in the same method. Most of those were relaxed by a learned potential and then loosely by DFT, which in a few left the potential's cell as it was.", "In our tests the cohesive energies of 22 transition metals missed by 0.4 eV per atom on average, and a compound carries its elements' errors in proportion.", "The states at the Fermi level are averaged over about 0.1 eV.", "The formation energy leaves out zero-point energy, which matters with so much hydrogen.", "The formation energy is relative to hcp Sc (ferromagnetic in r²SCAN, unlike the real metal; the moments lower that metal by about 40 meV per Sc atom), grey Sn and H₂ molecules.", "Our list of phases has no other structure of this formula, so none was compared."], "structure": {"cell": {"a": 3.395, "c": 4.894}, "sites": [["Sc", "1a", 0, 0, 0], ["Sn", "1d", "1/3", "2/3", 0.5], ["H", "1e", "2/3", "1/3", 0]], "relaxed_in": "r²SCAN", "before_relaxation": {"source": "a calculated one from the Alexandria database", "space_group": "P-6m2", "cell": {"a": 3.391, "c": 4.908}, "sites": [["Sc", "1a", 0, 0, 0], ["Sn", "1d", "1/3", "2/3", 0.5], ["H", "1e", "2/3", "1/3", 0]]}}, "values": {"formation_energy_eV_per_atom": -0.616, "energy_above_hull_meV_per_atom": 0, "cohesive_energy_eV_per_atom": 3.82, "band_gap_eV": 0.0, "states_at_fermi_level_per_eV_per_atom": 0.22, "unenhanced_sommerfeld_coefficient_mJ_per_K2_per_mol_of_atoms": 0.52, "density_g_per_cm3": 5.6, "volume_Å3_per_atom": 16.28, "magnetic_order": "none", "formation_energy_with_spin_orbit_eV_per_atom": -0.616, "band_gap_with_spin_orbit_eV": 0.0, "states_at_fermi_level_with_spin_orbit_per_eV_per_atom": 0.22, "dimensions_of_bonding": 3, "is_polar": false, "nearest_neighbours_Å": {"Sc–H": 1.96, "Sc–Sn": 3.14}, "neighbours": {"Sc": "3 H at 1.96 Å, 6 Sn at 3.14 Å and 6 Sc at 3.39 Å", "Sn": "6 Sc at 3.14 Å and 6 Sn at 3.39 Å", "H": "3 Sc at 1.96 Å [HSc₃ trigonal plane]"}, "lowest_mixture_of_other_formulas": [{"formula": "ScH2", "space_group": "Fm-3m", "share_of_atoms": 0.5, "formation_energy_eV_per_atom": -0.749, "structure_is_from": "the Materials Project"}, {"formula": "ScSn2", "space_group": "I4_1/amd", "share_of_atoms": 0.5, "formation_energy_eV_per_atom": -0.473, "structure_is_from": "the Materials Project"}], "energy_above_that_mixture_meV_per_atom": -4}, "notes_on_the_results": {"notes": ["Through its 3 H, Sc shares corners with 6 Sc (Sc–H–Sc 120°). That count leaves out Sn.", "The relaxed crystal is itself among the listed phases, one from Alexandria.", "No lower state came from starting with parallel spins."]}, "run_times": {"relaxation_and_ground_state": ["The learned potential PET-MAD, first guess at the structure, which DFT may not use (3 atoms): 14 s on 4 vCPUs (AMD EPYC).", "r²SCAN single point, 4 runs (3 atoms): from 3 s (847 k-points, light settings) to 6 s (847 k-points, spin-polarised, light settings) on 4 vCPUs, summing to 20 s.", "r²SCAN relaxation, 2 runs (3 atoms): 9 s (968 k-points, 5 steps) and 14 s (5,600 k-points, 4 steps) on 4 vCPUs.", "r²SCAN single point with band energies (3 atoms, 1,152 k-points, bands at 340 k-points): 12 s on 4 vCPUs (Intel Xeon Platinum 8259CL).", "r²SCAN single point with density of states (3 atoms, 3,468 k-points): 23 s on 4 vCPUs (Intel Xeon Platinum 8259CL).", "r²SCAN+SOC single point with density of states (3 atoms, 3,468 k-points): 25 s on 4 vCPUs (Intel Xeon Platinum 8488C).", "Together these used 7.8 vCPU-minutes."]}}